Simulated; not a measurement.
{"formula": "SrSn4", "space_group": "Imma", "property": "plasma frequency and Fermi velocity", "method": {"name": "r²SCAN", "program": "The DFT code and BoltzTraP2 26.3.1", "known_error": "In our tests on 28 metals, its plasma frequencies missed the measured ones by 13% in the median and were mostly too high, most of all in the magnets Fe and FeSn, at 1.7 and 2.6 times the measured."}, "notes": ["BoltzTraP2 interpolated the bands from 2349 irreducible k-points. The sums over the Fermi surface are at 300 K, without spin–orbit coupling. The plasma frequency is Drude's, unscreened. All electrons are taken to have one mean free path λ, which isn't calculated. Correlations that make electrons heavier are left out.", "The remaining notes are on the crystal's structure and ground state.", "r²SCAN puts grey tin, the reference for Sn, about 0.1 eV per atom too far below white tin, the metal (against the real difference in Mehl et al., arXiv:2010.07168). So a metal's formation energy can be about 0.1 eV too high for each Sn atom, as our fit to measured intermetallics also finds, with a wide scatter. That changes its energy above the hull only where elemental Sn is a competing phase."], "caution": "The crystal's structure or ground state is in some doubt; see the notes after the results.", "structure": {"cell": {"a": 4.838, "b": 7.06, "c": 16.993}, "sites": [["Sr", "4e", 0, 0.25, 0.3782], ["Sn", "4a", 0, 0, 0], ["Sn", "4e", 0, 0.25, 0.5857], ["Sn", "8h", 0, 0.0459, 0.8074]], "relaxed_in": "r²SCAN", "starting_structure": "a calculated one from the Alexandria database"}, "values": {"plasma_frequency_eV": 5.51, "rms_fermi_velocity_1e5_m_per_s": 8.8, "resistivity_times_mean_free_path_1e-16_ohm_m2": 15.1, "lowest_plasma_frequency_eV": 3.63, "highest_plasma_frequency_eV": 6.27, "resistivity_times_mean_free_path_along_best_axis_1e-16_ohm_m2": 12.1, "resistivity_times_mean_free_path_along_worst_axis_1e-16_ohm_m2": 29.2}, "ground_state": {"method": "r²SCAN", "program": "dft", "energy_above_hull_meV_per_atom": 90, "magnetic_order": "none"}, "notes_on_the_results": {"notes": ["The plasma frequency is 6.27 eV along c, 6.21 along a and 3.63 along b, with a root mean square of 5.51. On their own k-mesh, these sums have 0.44 states per eV and atom at the Fermi level.", "The resistivity times λ is 12.1 × 10⁻¹⁶ Ω m² along c, 12.2 along a and 29.2 along b, with a harmonic mean of 15.1.", "The remaining notes are on the crystal's structure and ground state.", "Another structure of this formula, a measured one (COD 4312755) in space group Cmcm, lies 21 meV per atom below the crystal."]}, "run_times": {"this_property": ["r²SCAN single point with band energies, 9 runs (10 atoms, 200 k-points): from 10 s (bands at 65 k-points) to 67 s (bands at 2,349 k-points) on 16 vCPUs (AMD EPYC), summing to 3.8 min.", "BoltzTraP2, band interpolation and Boltzmann transport, 5 runs (10 atoms, 6 bands): from 6 s (65 irreducible k-points) to 38 s (2,349 irreducible k-points) on 4 vCPUs (AMD EPYC), summing to 67 s.", "Together these used 66 vCPU-minutes."]}}